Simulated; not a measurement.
{"formula": "RbSbS2", "space_group": "P-1", "property": "point defect", "of": {"defect": "Cr on Sb's site", "site": ["Sb", "2i", 0.2843, 0.9877, 0.5868]}, "method": {"name": "HSE06 supercell at one k-point, with the atoms held where r²SCAN+rVV10 left them after a search in PBEsol, and corrected for its size", "program": "VASP 6.6.1, with our DFT code for the band gap and the permittivities, and pydefect 0.10.1 for the correction", "known_error": "Twelve levels of V to Ni in five semiconductors, none an oxide or halide, lay 0.2 eV too near the valence band on average and up to 0.75."}, "notes": ["Charges from +3 to −1 were calculated, in a supercell of 48 atoms whose images lie 10.2 Å apart. There, at one mean-value k-point, away from Γ, VASP relaxed 30 defect structures with PBEsol, and then, with r²SCAN+rVV10, the best at each charge that the defect held. A relaxation stops, often at its first step in the second functional, once it is predicted to gain under 4 meV more in the first or 8 meV in the second, and that gain is counted. One that runs out of steps may have up to 50 meV left. The size correction (after Kumagai and Oba) uses a static permittivity of 6 to 46 by axis. Of two sites it is on the one that is lowest at a charge of +3, by 0.15 eV in PBEsol. Its other charges were started only there, and on another site its levels may differ.", "VASP then ran HSE06 on six of the defect's structures and on the perfect cell, with the atoms held. Those are the states that were stable in r²SCAN or might become so, with any other spin that lay lowest in PBEsol but that neither of the two could hold, and the hybrid hasn't tested any other charge. The valence-band top is the perfect cell's highest level, moved by r²SCAN's step from its k-point to the true top, and the gap of 2.7 eV is HSE06's by our DFT code. These values leave out spin–orbit coupling, which hardly changes the ground state's gap.", "Only the nearest neighbours are listed, so longer bonds may be left out.", "The remaining notes are on the crystal's structure and ground state.", "A measured crystal that otherwise matches it is reported with a distortion to a lower symmetry, which the calculated one lacks.", "The gap in r²SCAN+rVV10 is typically 20 to 30% too narrow, by our tests."], "caution": "Some of these results are doubtful; see the notes after them.", "values": {"host_band_gap_eV": 2.69, "stable_charges": [1, 0, -1], "further_charges_may_be_stable": true, "transition_levels": [{"charges": "+1/0", "above_valence_band_eV": 0.24, "below_conduction_band_eV": 2.45}, {"charges": "0/-1", "above_valence_band_eV": 1.35, "below_conduction_band_eV": 1.34}]}, "structure": {"cell": {"a": 6.45, "b": 6.467, "c": 12.095, "alpha": 101.11, "beta": 99.47, "gamma": 103.97}, "sites": [["Rb", "2i", 0.1702, 0.4361, 0.3466], ["Rb", "2i", 0.2118, 0.8907, 0.0778], ["Sb", "2i", 0.2843, 0.9877, 0.5868], ["Sb", "2i", 0.3051, 0.4161, 0.8463], ["S", "2i", 0.2611, 0.0235, 0.8179], ["S", "2i", 0.2915, 0.3754, 0.6239], ["S", "2i", 0.3056, 0.4226, 0.0922], ["S", "2i", 0.3285, 0.983, 0.3665]], "relaxed_in": "r²SCAN+rVV10", "starting_structure": "a calculated one from the Materials Project"}, "ground_state": {"method": "r²SCAN+rVV10", "program": "our DFT code", "energy_above_hull_meV_per_atom": 0, "magnetic_order": "none"}, "notes_on_the_results": {"notes": ["As the Fermi level rises through the gap, the defect's charge goes from +1 to 0, then −1. (+1/0) lies 0.24 eV above the valence-band top and 2.45 eV below the conduction-band bottom. (0/−1) lies 1.35 eV above the valence-band top and 1.34 eV below the conduction-band bottom.", "Counting from the valence-band top, the study from r²SCAN+rVV10's energies, in the same gap, has (+1/0) at 0.57 eV; (0/−1) at 1.61 eV.", "At a charge of +1, with two unpaired electrons and 84% of the atoms' spin on one Cr, it has 4 S at 2.15 to 2.27 Å, where Sb had 4 S at 2.42 to 2.79 Å, and lies 0.8 Å off the site. At a charge of 0, with three unpaired electrons and 91% of the atoms' spin on one Cr, it has 4 S at 2.26 to 2.40 Å, where Sb had 4 S at 2.42 to 2.79 Å, and lies 0.5 Å off the site. At a charge of −1, with four unpaired electrons and 96% of the atoms' spin on one Cr, it has 4 S at 2.34 to 2.44 Å, where Sb had 4 S at 2.42 to 2.79 Å, and lies 0.6 Å off the site.", "At a charge of +3 the run of a structure that isn't among the stable ones in r²SCAN didn't finish soundly, and is left out.", "At a charge of +3 at least one starting structure didn't settle, or rearranged the whole cell, and is left out. Where Cr has a partly filled d or f shell, its levels are less sure, since its structures and spins come from semilocal functionals, and a hybrid too can misplace such a shell. At a charge of +3 a state with two unpaired electrons lay lowest in PBEsol, but had some of its charge in a band. So the one that was kept, with no unpaired electrons, may be an excited state, and that charge more stable than it seems.", "HSE06 often makes so wide a gap too narrow, by a few tenths of an eV or, in the widest, by over 2 eV, so levels may lie further from one edge or both than is given, and one just inside the true gap may be missed.", "The remaining notes are on the crystal's structure and ground state.", "Only estimates put some other structures of this formula higher, so one may still be lower. They rest partly on a stored DFT result in our DFT code's r²SCAN, shifted by a fit to the scale of our DFT code's r²SCAN+rVV10, and partly on a structure that a learned potential relaxed, and DFT didn't."]}, "run_times": {"this_property": ["Our DFT code, r²SCAN single point (16 atoms, 24 k-points): 12 s on 4 vCPUs (AMD EPYC).", "Our DFT code, r²SCAN single point (16 atoms, 100 k-points): 13 s on 16 vCPUs (AMD EPYC).", "Our DFT code, r²SCAN single point with band energies, 3 runs (16 atoms, 24 k-points): from 10 s (bands at 15 k-points) to 16 s (bands at 109 k-points) on 16 vCPUs (AMD EPYC), summing to 38 s.", "Our DFT code, HSE06 single point with band energies (16 atoms, 24 k-points, bands at 4 k-points): 2.9 min on 32 vCPUs (Intel Xeon).", "Our DFT code, r²SCAN single point with band energies (16 atoms, 50 k-points, bands at 4 k-points): 7 s on 16 vCPUs (AMD EPYC).", "Our DFT code, r²SCAN DFPT Γ-point phonons, permittivity and Born charges with their ground state (16 atoms, 40 k-points, further k-points of its own for the field's response): 43 s on 16 vCPUs (AMD EPYC).", "Our DFT code, r²SCAN DFPT Γ-point phonons with their ground state (16 atoms, 160 k-points): 4.2 min on 16 vCPUs (Intel Xeon).", "pydefect, finite-size charge corrections, 32 runs: 2 to 4 s each on 4 vCPUs, summing to 85 s.", "Its runs, timed or not, include those on the perfect crystal, and the semilocal search for the defect's structures."]}}